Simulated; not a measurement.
{"formula": "C12H16CaN12O16Rb2", "space_group": "C2/m", "property": "band gap", "method": {"name": "HSE06, without phonons or spin–orbit coupling, but for the values that name the coupling", "program": "dft"}, "notes": ["Coordinates of k are in the reciprocal axes of the conventional cell."], "structure": {"cell": {"a": 10.555, "b": 16.5, "c": 6.89, "beta": 98.51}, "sites": [["Rb", "4i", 0.3616, 0, 0.2282], ["Ca", "2a", 0, 0, 0], ["C", "4g", 0, 0.3186, 0], ["C", "4h", 0, 0.3101, 0.5], ["C", "8j", 0.1023, 0.1812, 0.5911], ["C", "8j", 0.1026, 0.1896, 0.092], ["O", "4g", 0, 0.3928, 0], ["O", "4h", 0, 0.3842, 0.5], ["O", "4i", 0.101, 0, 0.3324], ["O", "4i", 0.1879, 0, 0.8527], ["O", "8j", 0.1994, 0.1463, 0.677], ["O", "8j", 0.1988, 0.1543, 0.1782], ["N", "4g", 0, 0.1487, 0], ["N", "4h", 0, 0.14, 0.5], ["N", "8j", 0.1009, 0.2649, 0.5896], ["N", "8j", 0.1001, 0.2735, 0.0916], ["H", "8j", 0.0707, 0.0476, 0.3976], ["H", "8j", 0.1767, 0.3043, 0.1685], ["H", "8j", 0.1783, 0.2954, 0.6665], ["H", "8j", 0.1981, 0.0482, 0.7729]], "relaxed_in": "r²SCAN+rVV10", "starting_structure": "a measured one from the Crystallography Open Database"}, "values": {"band_gap_eV": 6.2, "gap_type": "indirect", "valence_top_at": "zone-boundary point k = (0, 0, 0.5)", "conduction_bottom_at": "zone-boundary point k = (0, 1, 0)", "least_direct_gap_eV": 6.27, "least_direct_gap_at": "Γ", "band_gap_with_spin_orbit_eV": 6.2}, "ground_state": {"method": "r²SCAN+rVV10", "program": "dft", "energy_above_hull_meV_per_atom": 4, "band_gap_eV": 5.08, "magnetic_order": "none"}, "notes_on_the_results": {"notes": ["Spin–orbit coupling doesn't change the gap in r²SCAN on this structure, and so is taken not to change HSE06's."], "on_the_method": {"known_error": "In our tests on 19 crystals other than halides to which it gave over 6 eV, HSE06 missed the measured gap, mostly an edge of absorption, by 0.65 eV on average, and was usually too narrow."}}, "run_times": {"this_property": ["HSE06 single point with band energies (59 atoms, 12 k-points, bands at 4 k-points): 60 s on 16 vCPUs (AMD EPYC).", "r²SCAN single point, 2 runs (59 atoms): 12 s (24 k-points) and 21 s (80 k-points) on 16 vCPUs (AMD EPYC).", "r²SCAN single point with band energies, 2 runs (59 atoms, 24 k-points): 21 s (bands at 32 k-points) and 23 s (bands at 51 k-points) on 16 vCPUs (AMD EPYC).", "r²SCAN+SOC single point with band energies (59 atoms, 24 k-points, with a search for the band edges over many further k-points): 49 s on 16 vCPUs (AMD EPYC).", "Together these used 50 vCPU-minutes.", "Of these, the runs added for a study of the band edges with spin–orbit coupling (methods run: r²SCAN, r²SCAN+SOC) used 34 vCPU-minutes.", "A calculation may also rest on runs that weren't added for it."]}}